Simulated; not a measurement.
{"formula": "Li3Mg5GeSb3", "space_group": "R3m", "property": "Mössbauer parameters", "of": {"nucleus": "121Sb"}, "method": {"name": "r²SCAN", "program": "dft", "known_error": "In our tests its isomer shifts missed 16 measured ones by 0.5 mm/s on average, and its quadrupole couplings missed 83 measured ones of various elements, three of them Sb's, by 10% in the median."}, "notes": ["The parameters are for atoms at rest. Velocities are for the γ ray of 37.13 keV. The coupling is eQVzz, for the ground level's tabulated quadrupole moment Q of −543 mb (Stone, IAEA, INDC(NDS)-0833, 2021). A site's number counts its element's sites in the structure's order.", "The isomer shift is against InSb, from the density at the nucleus by a straight line that is fitted to the measured shifts of 16 sites. In our tests that line put InSb itself at +0.47 mm/s, and not at zero. How well it ranks similar crystals hasn't been tested.", "Spin–orbit coupling is left out, which can move the gradients at and beside Sb. In our tests it moved some heavy elements' by next to nothing, and Bi's in Bi₂Se₃ by over half.", "The remaining notes are on the crystal's structure and ground state.", "With spin–orbit coupling a gap in r²SCAN is usually too narrow, so it needn't be nearer the real one than the gap without."], "caution": "The crystal's structure or ground state is in some doubt; see the notes after the results.", "values": {"sites": {"Sb1": {"isomer_shift_mm_per_s": 1.92, "quadrupole_coupling_mm_per_s": -0.81, "Vzz_1e21_V_per_m2": 1.86, "asymmetry": 0, "Vzz_axis": "along c (along its bonds to Li and Mg)"}, "Sb2": {"isomer_shift_mm_per_s": 1.93, "quadrupole_coupling_mm_per_s": -0.85, "Vzz_1e21_V_per_m2": 1.94, "asymmetry": 0, "Vzz_axis": "along c (along its bonds to Li and Mg)"}, "Sb3": {"isomer_shift_mm_per_s": 1.84, "quadrupole_coupling_mm_per_s": -2.09, "Vzz_1e21_V_per_m2": 4.77, "asymmetry": 0, "Vzz_axis": "along c (towards a neighbouring Mg)"}}, "mean_isomer_shift_mm_per_s": 1.9}, "structure": {"cell": {"a": 4.631, "c": 45.685}, "sites": [["Li", "3a", 0, 0, 0], ["Li", "3a", 0, 0, 0.2479], ["Li", "3a", 0, 0, 0.4966], ["Mg", "3a", 0, 0, 0.1192], ["Mg", "3a", 0, 0, 0.373], ["Mg", "3a", 0, 0, 0.6229], ["Mg", "3a", 0, 0, 0.7439], ["Mg", "3a", 0, 0, 0.8721], ["Ge", "3a", 0, 0, 0.0598], ["Sb", "3a", 0, 0, 0.3103], ["Sb", "3a", 0, 0, 0.5595], ["Sb", "3a", 0, 0, 0.8088]], "relaxed_in": "r²SCAN", "starting_structure": "a calculated one, made by putting other elements into a structure from the Materials Project or the Crystallography Open Database and relaxing it with the learned potential PET-OMat"}, "ground_state": {"method": "r²SCAN", "program": "dft", "energy_above_hull_meV_per_atom": 15, "magnetic_order": "none"}, "notes_on_the_results": {"notes": ["By Löwdin's projections, Sb1's valence shell holds 1.72 s and 5.01 p electrons, of which the p orbital along the axis of Vzz holds 1.66 electrons, and the two across it 1.68 each on average; Sb2's valence shell holds 1.71 s and 5.01 p electrons, of which the p orbital along the axis of Vzz holds 1.67 electrons, and the two across it 1.67 each on average; Sb3's valence shell holds 1.73 s and 5.03 p electrons, of which the p orbital along the axis of Vzz holds 1.66 electrons, and the two across it 1.69 each on average. These counts move charge from anions to cations, so they compare only between sites with like neighbours, and to about 0.03 electron. In our tests an imbalance of under 0.2 electron followed the gradient poorly. In a few test crystals an s electron was worth about −19 mm/s of shift, and a p electron +1.", "The remaining notes are on the crystal's structure and ground state.", "Without spin–orbit coupling, a narrow gap in r²SCAN of a compound of Sb, Te, Hg or Tl can be too wide as well as too narrow."]}, "run_times": {"this_property": ["r²SCAN single point with electric field gradients (12 atoms, 128 k-points): 31 s on 4 vCPUs (Intel Xeon).", "r²SCAN single point (12 atoms, 128 k-points): 29 s on 4 vCPUs (Intel Xeon).", "Together these used 4.0 vCPU-minutes."]}}